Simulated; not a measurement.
{"formula": "Ag2Cu2TiS4", "space_group": "I-42m", "property": "Seebeck coefficient against doping and temperature", "of": {"carriers": "holes"}, "method": {"name": "Boltzmann equation at a constant relaxation time, on r²SCAN's bands with spin–orbit coupling", "program": "The DFT code and BoltzTraP2 26.3.1", "known_error": "In our only tests with gaps over 1 eV in r²SCAN, on three oxides and TiCoSb, whose gaps reach 2.2 eV, it fell short of all 14 measured coefficients, typically by a third."}, "notes": ["BoltzTraP2 interpolated the bands from 126 k-points that symmetry leaves distinct, and misses further points near the edges by about 2 meV.", "Each mass is that of one parabolic band with as many holes and the same conductivity or Seebeck coefficient.", "The values without an axis are for grains of all orientations side by side.", "While one sign of carrier conducts, the coefficient depends on how the relaxation time changes with energy, and not on its length. The second set of values has scattering in proportion to the density of states, which in doped crystals missed measurements by more, nearly always falling short, and sometimes had the wrong sign.", "Doping only moves the Fermi level in the static crystal's bands, which is crude at 10²¹ per cm³. Phonon drag and polarons are left out, and whether the crystal can be so doped or so heated isn't calculated.", "The remaining notes are on the crystal's structure and ground state.", "r²SCAN puts Cu's and Ag's filled d levels too high, so such a compound's gap is typically 0.6 to 1.1 eV too narrow, and can close."], "caution": "Some of these results are doubtful; see the notes after them.", "structure": {"cell": {"a": 5.528, "c": 11.691}, "sites": [["Ag", "4e", 0, 0, 0.2545], ["Cu", "4c", 0, 0.5, 0], ["Ti", "2a", 0, 0, 0], ["S", "8i", 0.2453, 0.2453, 0.107]], "relaxed_in": "r²SCAN", "starting_structure": "a calculated one, made by putting other elements into a structure from the Materials Project or the Crystallography Open Database and relaxing it with the learned potential PET-OMat"}, "values": {"net_doping_per_cm3": [1e+18, 1e+19, 1e+20, 1e+21], "seebeck_coefficient_microvolt_per_K": {"300 K": [608, 410, 220, 82], "600 K": [716, 518, 322, 149], "900 K": [780, 582, 385, 199]}, "seebeck_coefficient_with_scattering_by_density_of_states_microvolt_per_K": {"300 K": [538, 342, 159, 2], "600 K": [638, 440, 244, 65], "900 K": [702, 504, 307, 121]}, "seebeck_coefficient_by_axis_microvolt_per_K": {"a": {"300 K": [609, 412, 223, 96], "600 K": [732, 534, 339, 169], "900 K": [798, 601, 404, 217]}, "c": {"300 K": [606, 408, 217, 64], "600 K": [695, 497, 301, 118], "900 K": [750, 552, 355, 165]}}, "conductivity_over_relaxation_time_1e18_per_ohm_m_s": {"300 K": [0.02, 0.2, 1.9, 14], "600 K": [0.013, 0.13, 1.3, 10], "900 K": [0.0092, 0.092, 0.91, 7.9]}, "conductivity_over_relaxation_time_by_axis_1e18_per_ohm_m_s": {"a": {"300 K": [0.016, 0.15, 1.5, 11], "600 K": [0.011, 0.11, 1.1, 9.2], "900 K": [0.0085, 0.085, 0.84, 7.6]}, "c": {"300 K": [0.028, 0.28, 2.7, 18], "600 K": [0.017, 0.17, 1.7, 12], "900 K": [0.011, 0.11, 1.0, 8.4]}}, "undoped_seebeck_coefficient_microvolt_per_K": {"900 K": 193}, "undoped_seebeck_coefficient_with_scattering_by_density_of_states_microvolt_per_K": {"900 K": 494}, "undoped_seebeck_coefficient_by_axis_microvolt_per_K": {"a": {"900 K": 129}, "c": {"900 K": 311}}, "undoped_conductivity_over_relaxation_time_1e18_per_ohm_m_s": {"900 K": 0.00031}, "undoped_conductivity_over_relaxation_time_by_axis_1e18_per_ohm_m_s": {"a": {"900 K": 0.0003}, "c": {"900 K": 0.00032}}, "undoped_carriers_of_each_sign_per_cm3": {"900 K": 2e+16}, "fermi_level_below_the_valence_band_top_eV": {"300 K": [-0.12, -0.06, 0.01, 0.12], "600 K": [-0.31, -0.19, -0.06, 0.08], "900 K": [-0.53, -0.35, -0.17, 0.02]}, "conductivity_mass_in_electron_masses": {"300 K": [1.4, 1.4, 1.5, 2.1], "600 K": [2.1, 2.1, 2.2, 2.8], "900 K": [3.0, 3.1, 3.1, 3.6]}, "seebeck_mass_in_electron_masses": {"300 K": [2.4, 2.4, 2.5, 2.8], "600 K": [2.8, 2.8, 2.8, 3.0], "900 K": [3.1, 3.1, 3.1, 3.2]}, "highest_power_factor_over_relaxation_time_1e10_W_per_m_K2_s": {"300 K": 10, "600 K": 23, "900 K": 31}, "doping_at_that_power_factor_per_cm3": {"300 K": 3e+20, "600 K": 8e+20, "900 K": 1e+21}, "seebeck_coefficient_at_that_power_factor_microvolt_per_K": {"300 K": 148, "600 K": 164, "900 K": 199}, "gap_of_these_bands_eV": 1.72}, "ground_state": {"method": "r²SCAN", "program": "dft", "energy_above_hull_meV_per_atom": 0, "magnetic_order": "none"}, "notes_on_the_results": {"notes": ["The bands have a gap of 1.72 eV, against a gap of 1.73 eV without spin–orbit coupling.", "Within 0.3 eV of their top, the valence bands have maxima at the zone-boundary point k = (0.5, 0.5, 0) (2 valleys), at the zone-boundary point k = (0.5, 0.5, 0) (2 valleys, 0.16 eV lower) and at Γ (one valley, in one spin–orbit branch, 0.26 eV lower). Here k is in the reciprocal axes of the conventional cell. Valleys with a barrier of under 15 meV between them count as one. Where the coupling parts the spins, a valley that is named for a point may lie beside it.", "The undoped values hang on the gap, and the coefficient above all on the assumption that electrons and holes have the same relaxation time. At 900 K they hold only for a perfect crystal, since a real one's defects can outnumber so few carriers. At 900 K the coefficient can be tens of μV/K off, since the sums count no state over 18 kT from the Fermi level. At 300 and 600 K the gap is too wide for the sums to give them.", "The highest power factor is sought among the dopings of 10¹⁷ to 10²¹ per cm³ that give the coefficient the carriers' own sign, and leave the Fermi level within 0.5 eV of the gap. At 900 K it is still rising at one of those limits."]}, "run_times": {"this_property": ["r²SCAN+SOC single point with band energies, 3 runs (9 atoms, 75 k-points): from 6 s (bands at 16 k-points) to 25 s (bands at 123 k-points) on 16 vCPUs (AMD EPYC), summing to 41 s.", "BoltzTraP2, band interpolation and Boltzmann transport (9 atoms, 22 bands, 126 irreducible k-points): 6 s on 4 vCPUs (AMD EPYC).", "BoltzTraP2, band interpolation and search for valleys (9 atoms, 22 bands, 126 irreducible k-points): 2 s on 4 vCPUs (AMD EPYC).", "Together these used 11 vCPU-minutes."]}}